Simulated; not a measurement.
{"formula": "ZrTiSe4", "space_group": "P2/m", "property": "vacancy", "of": {"defect": "Zr vacancy", "charge": 0}, "method": {"name": "r²SCAN+rVV10 supercell, relaxed in a fixed cell", "program": "dft", "known_error": "In 25 pure metals the vacancy's energy was 0.3 eV from the measured one on average and up to 1.1 eV off; no alloy or metallic compound was checked, and of magnetic compounds only two oxides, whose O vacancies were 0.3 and 0.9 eV too high."}, "notes": ["It is in a supercell of 48 atoms that repeats every 11.5 Å.", "In the compound the chemical potential of Zr is at most its element's, and wherever it is lower, the vacancy costs less by as much."], "caution": "Some of these results are doubtful; see the notes after them.", "values": {"formation_energy_with_its_atom_put_in_its_element_eV": 6.84, "the_same_with_no_atom_moved_eV": 7.83, "element_as": "ω-Zr (space group P6/mmm, lower in r²SCAN+rVV10 than its usual form)", "change_of_net_moment_muB": 0.0}, "structure": {"cell": {"a": 6.37, "b": 3.675, "c": 6.113, "beta": 90.06}, "sites": [["Zr", "1a", 0, 0, 0], ["Ti", "1e", 0.5, 0.5, 0], ["Se", "2m", 0.3456, 0, 0.248], ["Se", "2n", 0.1787, 0.5, 0.7436]], "relaxed_in": "r²SCAN+rVV10", "starting_structure": "a calculated one from the Materials Project"}, "ground_state": {"method": "r²SCAN+rVV10", "program": "dft", "energy_above_hull_meV_per_atom": 20, "magnetic_order": "none"}, "notes_on_the_results": {"notes": ["The energy with no atom moved is rough, since it adds the gain by relaxing as found on the relaxation's coarser k-points.", "Relaxing moves the nearest atoms: 6 Se by between 0.71 Å inwards and 0.21 Å outwards. The only distance that shortens by 0.4 Å or more, to under 3.6 Å, is Se–Se, from 3.74 to 2.39 Å.", "The defect shifts the Fermi level of so small a cell, so the energy can lie 0.5 eV above a lone defect's.", "The final run's finer k-points raised the vacancy's energy by 0.10 eV, which is included. A learned potential (PET-OMat) gave DFT its first guess. It also pushed the atoms around this vacancy to look for other minima, and the lowest that it reached in that way led DFT to the form that counts. Such a search can miss a still lower one. Also relaxed: the same site from its first guess, 0.45 eV higher (its largest move is Se's 0.16 Å). That comparison is only on the relaxation's coarser k-points.", "The remaining notes are on the crystal's structure and ground state.", "The ground state's bands, in r²SCAN+rVV10, touch or overlap only slightly, and that functional can close a real gap."]}, "run_times": {"this_property": ["The learned potential PET-OMat, relaxations of a supercell with a vacancy (47 atoms, 1 defect position): 22 s on 16 vCPUs (AMD EPYC).", "r²SCAN+rVV10 relaxation in a fixed cell, 4 runs (16 k-points): from 15 s (47 atoms, 4 steps) to 92 s (48 atoms, 7 steps) on 16 vCPUs, summing to 3.8 min.", "r²SCAN+rVV10 single point, 8 runs: from 9 s (6 atoms, 1,000 k-points) to 4.2 min (47 atoms, 5×5×5 k-mesh) on 16 vCPUs, summing to 12 min.", "r²SCAN+rVV10 single point (6 atoms, 128 k-points): 12 s on 4 vCPUs (Intel Xeon).", "Together these used 4.3 vCPU-hours.", "Its runs, timed or not, include those on the perfect crystal, but not any shared ones behind its element's energy."]}}